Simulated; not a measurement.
{"formula": "TiMoSi4", "space_group": "C2/m", "property": "plasma frequency and Fermi velocity", "method": {"name": "r²SCAN", "program": "The DFT code and BoltzTraP2 26.3.1", "known_error": "In our tests on 28 metals, its plasma frequencies missed the measured ones by 13% in the median and were mostly too high, most of all in the magnets Fe and FeSn, at 1.7 and 2.6 times the measured."}, "notes": ["BoltzTraP2 interpolated the bands from 757 irreducible k-points. The sums over the Fermi surface are at 300 K, without spin–orbit coupling. The plasma frequency is Drude's, unscreened. All electrons are taken to have one mean free path λ, which isn't calculated. Correlations that make electrons heavier are left out."], "values": {"plasma_frequency_eV": 4.78, "rms_fermi_velocity_1e5_m_per_s": 6.39, "resistivity_times_mean_free_path_1e-16_ohm_m2": 14.3, "lowest_plasma_frequency_eV": 3.78, "highest_plasma_frequency_eV": 5.63, "resistivity_times_mean_free_path_along_best_axis_1e-16_ohm_m2": 10.8, "resistivity_times_mean_free_path_along_worst_axis_1e-16_ohm_m2": 21.1}, "structure": {"cell": {"a": 8.608, "b": 3.167, "c": 6.506, "beta": 112.1}, "sites": [["Ti", "2a", 0, 0, 0], ["Mo", "2c", 0, 0, 0.5], ["Si", "4i", 0.3335, 0, 0.1726], ["Si", "4i", 0.3341, 0, 0.6639]], "relaxed_in": "r²SCAN", "starting_structure": "a calculated one from the Alexandria database"}, "ground_state": {"method": "r²SCAN", "program": "dft", "energy_above_hull_meV_per_atom": 99, "magnetic_order": "none"}, "notes_on_the_results": {"notes": ["The plasma frequency is 5.63 eV along b, 4.76 at 12° from c and 3.78 at 12° from the normal to the bc plane, with a root mean square of 4.78. On their own k-mesh, these sums have 0.29 states per eV and atom at the Fermi level.", "The resistivity times λ is 10.8 × 10⁻¹⁶ Ω m² along b, 14.4 at 15° from c and 21.1 at 15° from the normal to the bc plane, with a harmonic mean of 14.3."]}, "run_times": {"this_property": ["r²SCAN single point with band energies (6 atoms, 576 k-points, bands at 262 k-points): 22 s on 4 vCPUs (Intel Xeon).", "r²SCAN single point with band energies, 2 runs (6 atoms, 576 k-points): 8 s (bands at 320 k-points) and 12 s (bands at 757 k-points) on 16 vCPUs (Intel Xeon).", "BoltzTraP2, band interpolation and Boltzmann transport, 2 runs (6 atoms): 8 s (4 bands, 262 irreducible k-points) and 8 s (5 bands, 757 irreducible k-points) on 4 vCPUs (AMD EPYC).", "Together these used 7.9 vCPU-minutes."]}}